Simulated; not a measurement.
{"material": "amorphous BeSiO₃ on GaN", "family": "amorphous insulators on GaN and silicon carbide", "design": {"channel": "GaN", "host": "Si", "guest": "Be", "share": 0.5, "nitrogen": 0}, "what": "one periodic stack of amorphous BeSiO₃ and GaN(0001), with two interfaces", "formula": "Be27Ga120H18N120O90Si27", "method": "Quenched from the melt with the learned potential PET-MAD, and partly relaxed in r²SCAN with the channel's inner planes held. The barriers use this stack's line-up, HSE06 edges for the channel, and dielectric-dependent PBE0 edges for the vibrating glass. The channel is two mirrored halves, whose backs are capped with hydrogen and face each other across a gap.", "check_against_measurements": {"summary": "Barriers for holes were compared with 18 photoemission values from three groups, mostly of simple oxides on GaN. A change of insulator within one group's values was 0.63 eV off, against 1.03 eV for predicting no change, but among the metal oxides alone it was hardly better than predicting no change. Barriers for electrons failed the same check (1.6 eV off, no better than no change), and oxynitrides, the interface's own dipole and the other properties are unchecked.", "properties": {"barrier for holes": {"bar": "missed, with an error in a change of 0.63 eV, where 0.5 was allowed and predicting no change gives 1.03", "least_change_taken_as_resolved": "0.65 eV"}}, "failed": {"barrier for electrons": "an error in a change of 1.63 eV, against a bar of 0.50 and 1.60 for predicting no change"}}, "known_limit": "Against 12 measured cases on GaN and SiC, ten of this method's conduction edges were within about 0.8 eV, as often high as low. MgO's was about 3 eV too low, and that of an oxide of Al and Ti 1.5 eV too high. So a change in the barrier for electrons between insulators was no better than predicting none.", "caveats": ["By our own rule, a cell is partly crystallised if its cations' strongest Bragg peak is over half a perfect crystal's. Glassy ones have 0.15 to 0.4 of it, and some lie between.", "The hybrid's gaps of these glasses can miss those of real films by about 2 eV either way. Silica's is 9.9 eV against a measured 8.9 (Afanas'ev and Stesmans, 2000), and MgO's barriers on GaN are 2.3 eV for holes and 0.1 for electrons, against a measured 1.2 and 2.8 (Supardan and colleagues, 2019)."], "against_photoemission": "This very pair wasn't compared. In the check's SiO₂ on GaN, the barrier for holes is within 0.1 eV of the median of 2 series of measurements (whose values span 1.2 eV). This design may miss by another amount.", "quench_ps": 13.8, "partly_crystallised": false, "strongest_bragg_peak_of_the_cations": 0.159, "barriers_ev": {"electrons": 4.389, "holes": 1.439}, "r2scan_gap_at_one_k_point_ev": 1.385, "largest_force_left_ev_angstrom": 0.069, "structure_from_learned_potential": {"lattice_angstrom": [[9.567, 5.524, 0.0], [-9.567, 5.524, 0.0], [0.0, 0.0, 46.919]], "sites_fractional": [["Ga", 0.0007, 0.497, 0.5956], ["Ga", 0.1657, 0.8292, 0.5983], ["Ga", 0.9972, 0.9977, 0.5967], ["Ga", 0.1735, 0.3362, 0.5949], ["Ga", 0.3312, 0.6642, 0.5982], ["Ga", 0.3291, 0.1714, 0.5997], ["Ga", 0.5134, 0.5089, 0.5996], ["Ga", 0.6702, 0.8338, 0.5965], ["Ga", 0.5021, 0.0004, 0.5913], ["Ga", 0.669, 0.3323, 0.5962], ["Ga", 0.841, 0.6626, 0.5997], ["Ga", 0.8428, 0.1691, 0.5987], ["N", 0.1679, 0.6655, 0.5831], ["N", 0.334, 0.0034, 0.5865], ["N", 0.1642, 0.1647, 0.5832], ["N", 0.3447, 0.5046, 0.5842], ["N", 0.4974, 0.8311, 0.584], ["N", 0.5002, 0.3346, 0.5857], ["N", 0.6781, 0.67, 0.5841], ["N", 0.8318, 0.0018, 0.5833], ["N", 0.6727, 0.1644, 0.5839], ["N", 0.8344, 0.4964, 0.5829], ["N", 0.0016, 0.8323, 0.5846], ["N", 0.0038, 0.3322, 0.5831], ["Ga", 0.167, 0.6665, 0.5423], ["Ga", 0.3313, 0.0004, 0.5426], ["Ga", 0.1659, 0.166, 0.5421], ["Ga", 0.3359, 0.5013, 0.5426], ["Ga", 0.4994, 0.8312, 0.5419], ["Ga", 0.4995, 0.334, 0.5433], ["Ga", 0.6686, 0.6665, 0.5428], ["Ga", 0.8332, 0.0007, 0.5423], ["Ga", 0.6695, 0.1678, 0.5418], ["Ga", 0.8338, 0.5006, 0.5421], ["Ga", 0.9992, 0.8323, 0.543], ["Ga", 0.0001, 0.333, 0.542], ["N", 0.0, 0.5, 0.529], ["N", 0.1667, 0.8333, 0.529], ["N", 0.0, 0.0, 0.529], ["N", 0.1667, 0.3333, 0.529], ["N", 0.3333, 0.6667, 0.529], ["N", 0.3333, 0.1667, 0.529], ["N", 0.5, 0.5, 0.529], ["N", 0.6667, 0.8333, 0.529], ["N", 0.5, 0.0, 0.529], ["N", 0.6667, 0.3333, 0.529], ["N", 0.8333, 0.6667, 0.529], ["N", 0.8333, 0.1667, 0.529], ["Ga", 0.0, 0.5, 0.4873], ["Ga", 0.1667, 0.8333, 0.4873], ["Ga", 0.0, 0.0, 0.4873], ["Ga", 0.1667, 0.3333, 0.4873], ["Ga", 0.3333, 0.6667, 0.4873], ["Ga", 0.3333, 0.1667, 0.4873], ["Ga", 0.5, 0.5, 0.4873], ["Ga", 0.6667, 0.8333, 0.4873], ["Ga", 0.5, 0.0, 0.4873], ["Ga", 0.6667, 0.3333, 0.4873], ["Ga", 0.8333, 0.6667, 0.4873], ["Ga", 0.8333, 0.1667, 0.4873], ["N", 0.1667, 0.6667, 0.4736], ["N", 0.3333, 1.0, 0.4736], ["N", 0.1667, 0.1667, 0.4736], ["N", 0.3333, 0.5, 0.4736], ["N", 0.5, 0.8333, 0.4736], ["N", 0.5, 0.3333, 0.4736], ["N", 0.6667, 0.6667, 0.4736], ["N", 0.8333, 1.0, 0.4736], ["N", 0.6667, 0.1667, 0.4736], ["N", 0.8333, 0.5, 0.4736], ["N", 0.0, 0.8333, 0.4736], ["N", 1.0, 0.3333, 0.4736], ["Ga", 0.1667, 0.6667, 0.4319], ["Ga", 0.3333, 1.0, 0.4319], ["Ga", 0.1667, 0.1667, 0.4319], ["Ga", 0.3333, 0.5, 0.4319], ["Ga", 0.5, 0.8333, 0.4319], ["Ga", 0.5, 0.3333, 0.4319], ["Ga", 0.6667, 0.6667, 0.4319], ["Ga", 0.8333, 1.0, 0.4319], ["Ga", 0.6667, 0.1667, 0.4319], ["Ga", 0.8333, 0.5, 0.4319], ["Ga", 0.0, 0.8333, 0.4319], ["Ga", 1.0, 0.3333, 0.4319], ["N", 0.0, 0.5, 0.4183], ["N", 0.1667, 0.8333, 0.4183], ["N", 0.0, 0.0, 0.4183], ["N", 0.1667, 0.3333, 0.4183], ["N", 0.3333, 0.6667, 0.4183], ["N", 0.3333, 0.1667, 0.4183], ["N", 0.5, 0.5, 0.4183], ["N", 0.6667, 0.8333, 0.4183], ["N", 0.5, 0.0, 0.4183], ["N", 0.6667, 0.3333, 0.4183], ["N", 0.8333, 0.6667, 0.4183], ["N", 0.8333, 0.1667, 0.4183], ["Ga", 0.0, 0.5, 0.3766], ["Ga", 0.1667, 0.8333, 0.3766], ["Ga", 0.0, 0.0, 0.3766], ["Ga", 0.1667, 0.3333, 0.3766], ["Ga", 0.3333, 0.6667, 0.3766], ["Ga", 0.3333, 0.1667, 0.3766], ["Ga", 0.5, 0.5, 0.3766], ["Ga", 0.6667, 0.8333, 0.3766], ["Ga", 0.5, 0.0, 0.3766], ["Ga", 0.6667, 0.3333, 0.3766], ["Ga", 0.8333, 0.6667, 0.3766], ["Ga", 0.8333, 0.1667, 0.3766], ["N", 0.1667, 0.6667, 0.3629], ["N", 0.3333, 1.0, 0.3629], ["N", 0.1667, 0.1667, 0.3629], ["N", 0.3333, 0.5, 0.3629], ["N", 0.5, 0.8333, 0.3629], ["N", 0.5, 0.3333, 0.3629], ["N", 0.6667, 0.6667, 0.3629], ["N", 0.8333, 1.0, 0.3629], ["N", 0.6667, 0.1667, 0.3629], ["N", 0.8333, 0.5, 0.3629], ["N", 0.0, 0.8333, 0.3629], ["N", 1.0, 0.3333, 0.3629], ["H", 0.3333, 1.0, 0.3412], ["H", 0.1667, 0.1667, 0.3412], ["H", 0.3333, 0.5, 0.3412], ["H", 0.5, 0.8333, 0.3412], ["H", 0.6667, 0.6667, 0.3412], ["H", 0.6667, 0.1667, 0.3412], ["H", 0.8333, 0.5, 0.3412], ["H", 0.0, 0.8333, 0.3412], ["H", 1.0, 0.3333, 0.3412], ["Ga", 0.999, 0.4965, 0.9951], ["Ga", 0.1672, 0.8392, 0.9998], ["Ga", 0.9983, 0.997, 0.002], ["Ga", 0.1628, 0.3292, 0.9996], ["Ga", 0.3323, 0.6644, 0.0067], ["Ga", 0.3358, 0.163, 0.9991], ["Ga", 0.4977, 0.4975, 0.9981], ["Ga", 0.6642, 0.8287, 0.0007], ["Ga", 0.5002, 0.999, 0.0024], ["Ga", 0.6741, 0.3283, 0.9985], ["Ga", 0.8408, 0.669, 0.9991], ["Ga", 0.8321, 0.1606, 0.0015], ["N", 0.1642, 0.6661, 0.0116], ["N", 0.3349, 0.9996, 0.0147], ["N", 0.1682, 0.1653, 0.0131], ["N", 0.3318, 0.4962, 0.0141], ["N", 0.4984, 0.8303, 0.0152], ["N", 0.506, 0.3347, 0.0117], ["N", 0.6674, 0.6609, 0.0125], ["N", 0.8304, 0.9943, 0.0147], ["N", 0.6687, 0.1639, 0.0157], ["N", 0.837, 0.4992, 0.0119], ["N", 0.0009, 0.8341, 0.0157], ["N", 0.9976, 0.3313, 0.0129], ["Ga", 0.1638, 0.6664, 0.0551], ["Ga", 0.3332, 0.0002, 0.0556], ["Ga", 0.1673, 0.1664, 0.055], ["Ga", 0.3335, 0.4979, 0.056], ["Ga", 0.5012, 0.8344, 0.0566], ["Ga", 0.5017, 0.3337, 0.0542], ["Ga", 0.6673, 0.6653, 0.0546], ["Ga", 0.8331, 0.9994, 0.0559], ["Ga", 0.6674, 0.1672, 0.0561], ["Ga", 0.834, 0.4997, 0.054], ["Ga", 0.9997, 0.8332, 0.0561], ["Ga", 0.9995, 0.3337, 0.0547], ["N", 0.0, 0.5, 0.069], ["N", 0.1667, 0.8333, 0.069], ["N", 0.0, 0.0, 0.069], ["N", 0.1667, 0.3333, 0.069], ["N", 0.3333, 0.6667, 0.069], ["N", 0.3333, 0.1667, 0.069], ["N", 0.5, 0.5, 0.069], ["N", 0.6667, 0.8333, 0.069], ["N", 0.5, 0.0, 0.069], ["N", 0.6667, 0.3333, 0.069], ["N", 0.8333, 0.6667, 0.069], ["N", 0.8333, 0.1667, 0.069], ["Ga", 0.0, 0.5, 0.1107], ["Ga", 0.1667, 0.8333, 0.1107], ["Ga", 0.0, 0.0, 0.1107], ["Ga", 0.1667, 0.3333, 0.1107], ["Ga", 0.3333, 0.6667, 0.1107], ["Ga", 0.3333, 0.1667, 0.1107], ["Ga", 0.5, 0.5, 0.1107], ["Ga", 0.6667, 0.8333, 0.1107], ["Ga", 0.5, 0.0, 0.1107], ["Ga", 0.6667, 0.3333, 0.1107], ["Ga", 0.8333, 0.6667, 0.1107], ["Ga", 0.8333, 0.1667, 0.1107], ["N", 0.1667, 0.6667, 0.1244], ["N", 0.3333, 1.0, 0.1244], ["N", 0.1667, 0.1667, 0.1244], ["N", 0.3333, 0.5, 0.1244], ["N", 0.5, 0.8333, 0.1244], ["N", 0.5, 0.3333, 0.1244], ["N", 0.6667, 0.6667, 0.1244], ["N", 0.8333, 1.0, 0.1244], ["N", 0.6667, 0.1667, 0.1244], ["N", 0.8333, 0.5, 0.1244], ["N", 0.0, 0.8333, 0.1244], ["N", 1.0, 0.3333, 0.1244], ["Ga", 0.1667, 0.6667, 0.1661], ["Ga", 0.3333, 1.0, 0.1661], ["Ga", 0.1667, 0.1667, 0.1661], ["Ga", 0.3333, 0.5, 0.1661], ["Ga", 0.5, 0.8333, 0.1661], ["Ga", 0.5, 0.3333, 0.1661], ["Ga", 0.6667, 0.6667, 0.1661], ["Ga", 0.8333, 1.0, 0.1661], ["Ga", 0.6667, 0.1667, 0.1661], ["Ga", 0.8333, 0.5, 0.1661], ["Ga", 0.0, 0.8333, 0.1661], ["Ga", 1.0, 0.3333, 0.1661], ["N", 0.0, 0.5, 0.1797], ["N", 0.1667, 0.8333, 0.1797], ["N", 0.0, 0.0, 0.1797], ["N", 0.1667, 0.3333, 0.1797], ["N", 0.3333, 0.6667, 0.1797], ["N", 0.3333, 0.1667, 0.1797], ["N", 0.5, 0.5, 0.1797], ["N", 0.6667, 0.8333, 0.1797], ["N", 0.5, 0.0, 0.1797], ["N", 0.6667, 0.3333, 0.1797], ["N", 0.8333, 0.6667, 0.1797], ["N", 0.8333, 0.1667, 0.1797], ["Ga", 0.0, 0.5, 0.2214], ["Ga", 0.1667, 0.8333, 0.2214], ["Ga", 0.0, 0.0, 0.2214], ["Ga", 0.1667, 0.3333, 0.2214], ["Ga", 0.3333, 0.6667, 0.2214], ["Ga", 0.3333, 0.1667, 0.2214], ["Ga", 0.5, 0.5, 0.2214], ["Ga", 0.6667, 0.8333, 0.2214], ["Ga", 0.5, 0.0, 0.2214], ["Ga", 0.6667, 0.3333, 0.2214], ["Ga", 0.8333, 0.6667, 0.2214], ["Ga", 0.8333, 0.1667, 0.2214], ["N", 0.1667, 0.6667, 0.2351], ["N", 0.3333, 1.0, 0.2351], ["N", 0.1667, 0.1667, 0.2351], ["N", 0.3333, 0.5, 0.2351], ["N", 0.5, 0.8333, 0.2351], ["N", 0.5, 0.3333, 0.2351], ["N", 0.6667, 0.6667, 0.2351], ["N", 0.8333, 1.0, 0.2351], ["N", 0.6667, 0.1667, 0.2351], ["N", 0.8333, 0.5, 0.2351], ["N", 0.0, 0.8333, 0.2351], ["N", 1.0, 0.3333, 0.2351], ["H", 0.3333, 1.0, 0.2568], ["H", 0.1667, 0.1667, 0.2568], ["H", 0.3333, 0.5, 0.2568], ["H", 0.5, 0.8333, 0.2568], ["H", 0.6667, 0.6667, 0.2568], ["H", 0.6667, 0.1667, 0.2568], ["H", 0.8333, 0.5, 0.2568], ["H", 0.0, 0.8333, 0.2568], ["H", 1.0, 0.3333, 0.2568], ["Be", 0.2963, 0.4027, 0.9422], ["O", 0.4921, 0.3951, 0.7244], ["O", 0.2093, 0.8443, 0.8782], ["O", 0.0194, 0.4887, 0.9565], ["O", 0.7484, 0.7173, 0.6719], ["Si", 0.0165, 0.8563, 0.9502], ["O", 0.4446, 0.9699, 0.7207], ["O", 0.7927, 0.8403, 0.7225], ["O", 0.1465, 0.8392, 0.7897], ["O", 0.0994, 0.4405, 0.677], ["Si", 0.9047, 0.8188, 0.8542], ["Be", 0.353, 0.2965, 0.7077], ["Be", 0.8132, 0.9992, 0.7208], ["O", 0.3306, 0.692, 0.878], ["O", 0.8996, 0.7585, 0.7632], ["O", 0.018, 0.9412, 0.6946], ["O", 0.0862, 0.667, 0.6796], ["O", 0.36, 0.1827, 0.9616], ["Be", 0.8963, 0.4176, 0.9326], ["O", 0.4742, 0.7892, 0.751], ["Si", 0.6975, 0.078, 0.8505], ["O", 0.3758, 0.4752, 0.8793], ["O", 0.1015, 0.2641, 0.8811], ["O", 0.6071, 0.2753, 0.8792], ["O", 0.636, 0.8247, 0.6342], ["O", 0.6687, 0.2932, 0.6331], ["O", 0.088, 0.0268, 0.77], ["Be", 0.526, 0.5332, 0.8658], ["O", 0.1356, 0.7863, 0.6357], ["O", 0.3424, 0.3577, 0.6801], ["Be", 0.399, 0.7281, 0.6615], ["Si", 0.0106, 0.1206, 0.7669], ["O", 0.8171, 0.3109, 0.6784], ["O", 0.1666, 0.8974, 0.9635], ["Si", 0.5491, 0.9702, 0.7456], ["O", 0.8241, 0.9917, 0.6822], ["Si", 0.0653, 0.8742, 0.766], ["O", 0.804, 0.4246, 0.8427], ["O", 0.5607, 0.3538, 0.9274], ["O", 0.8061, 0.1064, 0.9612], ["O", 0.7213, 0.9629, 0.8366], ["Be", 0.2096, 0.8098, 0.6649], ["O", 0.0316, 0.8873, 0.916], ["O", 0.6716, 0.5562, 0.7999], ["O", 0.4571, 0.5196, 0.959], ["Si", 0.2351, 0.2723, 0.6559], ["Be", 0.6889, 0.3111, 0.8268], ["Si", 0.9508, 0.2107, 0.8946], ["Be", 0.5823, 0.1477, 0.7971], ["O", 0.3832, 0.8577, 0.6664], ["O", 0.8706, 0.0487, 0.7849], ["O", 0.8571, 0.6119, 0.6372], ["Be", 0.9424, 0.9435, 0.8969], ["O", 0.9129, 0.0587, 0.912], ["Be", 0.2481, 0.3301, 0.8916], ["O", 0.9069, 0.7046, 0.9627], ["O", 0.9654, 0.9724, 0.9618], ["Be", 0.0937, 0.4118, 0.9409], ["O", 0.3964, 0.1004, 0.9087], ["O", 0.2437, 0.4929, 0.9218], ["Si", 0.9487, 0.56, 0.8418], ["O", 0.499, 0.6917, 0.915], ["Be", 0.7274, 0.5756, 0.6567], ["O", 0.0118, 0.5866, 0.8093], ["Si", 0.6469, 0.4288, 0.7145], ["Si", 0.0971, 0.5518, 0.7006], ["O", 0.8331, 0.8151, 0.8239], ["Si", 0.3567, 0.5924, 0.898], ["Si", 0.1654, 0.7108, 0.8008], ["O", 0.7328, 0.2943, 0.9629], ["O", 0.1433, 0.8768, 0.7357], ["O", 0.1607, 0.3385, 0.9612], ["O", 0.5337, 0.137, 0.6752], ["Be", 0.947, 0.3521, 0.6579], ["O", 0.2275, 0.1432, 0.7145], ["Si", 0.1624, 0.9741, 0.709], ["Be", 0.0097, 0.6362, 0.6474], ["O", 0.8938, 0.1928, 0.6391], ["O", 0.7668, 0.5848, 0.7222], ["O", 0.6086, 0.6416, 0.7512], ["Si", 0.6706, 0.4108, 0.9007], ["Si", 0.7714, 0.7089, 0.7412], ["O", 0.5647, 0.6289, 0.8414], ["Be", 0.1218, 0.9019, 0.8877], ["O", 0.6517, 0.127, 0.9177], ["O", 0.2447, 0.6416, 0.7177], ["Si", 0.3119, 0.646, 0.7487], ["O", 0.0796, 0.1782, 0.6729], ["Be", 0.7727, 0.9456, 0.8076], ["O", 0.0139, 0.4864, 0.6349], ["Be", 0.5533, 0.4043, 0.7945], ["Si", 0.6668, 0.2864, 0.6667], ["Si", 0.671, 0.6836, 0.8154], ["O", 0.5501, 0.0217, 0.8694], ["O", 0.5288, 0.0181, 0.9646], ["O", 0.1941, 0.3651, 0.6342], ["O", 0.1274, 0.2772, 0.7738], ["Si", 0.9254, 0.0786, 0.6564], ["O", 0.9588, 0.3185, 0.9197], ["Si", 0.575, 0.6702, 0.9426], ["Be", 0.8916, 0.0447, 0.9449], ["O", 0.3015, 0.6357, 0.6369], ["Be", 0.4749, 0.4878, 0.7516], ["O", 0.074, 0.5727, 0.8621], ["O", 0.3009, 0.2876, 0.9192], ["O", 0.538, 0.0405, 0.7737], ["O", 0.489, 0.6857, 0.6774], ["Be", 0.5775, 0.7474, 0.7662], ["O", 0.3385, 0.5158, 0.7522], ["O", 0.2851, 0.184, 0.6367], ["O", 0.7059, 0.6653, 0.9306], ["O", 0.9728, 0.1112, 0.7311], ["O", 0.579, 0.5577, 0.6378], ["O", 0.6446, 0.7907, 0.7946], ["O", 0.0415, 0.958, 0.8671], ["Be", 0.0669, 0.1133, 0.7059], ["O", 0.9354, 0.6931, 0.8526], ["O", 0.9707, 0.4648, 0.7215], ["O", 0.8245, 0.4679, 0.9119], ["Si", 0.2199, 0.7232, 0.8623], ["O", 0.622, 0.8013, 0.9633], ["O", 0.8086, 0.8057, 0.8822], ["O", 0.2655, 0.7608, 0.8285], ["O", 0.6471, 0.5276, 0.8831], ["Be", 0.171, 0.4941, 0.6466], ["Be", 0.7278, 0.6714, 0.8993], ["O", 0.6858, 0.3132, 0.7227], ["O", 0.2263, 0.6597, 0.7747], ["O", 0.6768, 0.1642, 0.8245], ["Be", 0.2792, 0.3768, 0.7741], ["Si", 0.674, 0.134, 0.9513], ["O", 0.6961, 0.0193, 0.7318], ["Si", 0.6081, 0.7012, 0.6565], ["O", 0.2605, 0.9588, 0.6847], ["O", 0.5826, 0.2873, 0.8023], ["Be", 0.8313, 0.349, 0.7126], ["Si", 0.4238, 0.9876, 0.6881], ["O", 0.8304, 0.1781, 0.8713], ["O", 0.4227, 0.389, 0.7784], ["Si", 0.4014, 0.2251, 0.9294], ["Be", 0.8479, 0.8565, 0.6907], ["O", 0.6569, 0.4263, 0.6778], ["Si", 0.5414, 0.1207, 0.8937], ["O", 0.9525, 0.9853, 0.6342]]}, "structure_after_r2scan": {"lattice_angstrom": [[9.567, 5.524, 0.0], [-9.567, 5.524, 0.0], [0.0, 0.0, 46.919]], "sites_fractional": [["Ga", 0.9989, 0.498, 0.5959], ["Ga", 0.164, 0.8305, 0.5987], ["Ga", 0.9954, 0.9986, 0.5972], ["Ga", 0.1718, 0.3373, 0.5954], ["Ga", 0.3292, 0.6653, 0.5987], ["Ga", 0.3275, 0.1735, 0.6003], ["Ga", 0.5113, 0.5105, 0.6001], ["Ga", 0.6682, 0.8351, 0.5967], ["Ga", 0.5013, 0.0018, 0.5919], ["Ga", 0.6669, 0.3334, 0.5968], ["Ga", 0.8386, 0.6636, 0.5999], ["Ga", 0.8414, 0.1703, 0.599], ["N", 0.1663, 0.6667, 0.5833], ["N", 0.3329, 0.0051, 0.5867], ["N", 0.1627, 0.1659, 0.5834], ["N", 0.3428, 0.5057, 0.5845], ["N", 0.4955, 0.8319, 0.584], ["N", 0.4988, 0.3363, 0.5859], ["N", 0.6761, 0.6711, 0.5843], ["N", 0.8304, 0.0029, 0.5834], ["N", 0.6719, 0.1664, 0.5842], ["N", 0.8325, 0.4974, 0.5832], ["N", 0.9997, 0.8335, 0.5847], ["N", 0.0027, 0.3336, 0.5833], ["Ga", 0.1669, 0.6667, 0.5425], ["Ga", 0.3312, 0.0007, 0.5429], ["Ga", 0.1657, 0.1662, 0.5424], ["Ga", 0.3358, 0.5014, 0.5429], ["Ga", 0.499, 0.8314, 0.5421], ["Ga", 0.4992, 0.3344, 0.5436], ["Ga", 0.6685, 0.6667, 0.543], ["Ga", 0.8331, 0.0008, 0.5425], ["Ga", 0.6695, 0.1679, 0.5421], ["Ga", 0.8336, 0.5007, 0.5423], ["Ga", 0.9989, 0.8326, 0.5432], ["Ga", 0.0001, 0.3332, 0.5422], ["N", 0.0, 0.5, 0.529], ["N", 0.1667, 0.8333, 0.529], ["N", 0.0, 0.0, 0.529], ["N", 0.1667, 0.3333, 0.529], ["N", 0.3333, 0.6667, 0.529], ["N", 0.3333, 0.1667, 0.529], ["N", 0.5, 0.5, 0.529], ["N", 0.6667, 0.8333, 0.529], ["N", 0.5, 0.0, 0.529], ["N", 0.6667, 0.3333, 0.529], ["N", 0.8333, 0.6667, 0.529], ["N", 0.8333, 0.1667, 0.529], ["Ga", 0.0, 0.5, 0.4873], ["Ga", 0.1667, 0.8333, 0.4873], ["Ga", 0.0, 0.0, 0.4873], ["Ga", 0.1667, 0.3333, 0.4873], ["Ga", 0.3333, 0.6667, 0.4873], ["Ga", 0.3333, 0.1667, 0.4873], ["Ga", 0.5, 0.5, 0.4873], ["Ga", 0.6667, 0.8333, 0.4873], ["Ga", 0.5, 0.0, 0.4873], ["Ga", 0.6667, 0.3333, 0.4873], ["Ga", 0.8333, 0.6667, 0.4873], ["Ga", 0.8333, 0.1667, 0.4873], ["N", 0.1667, 0.6667, 0.4736], ["N", 0.3333, 1.0, 0.4736], ["N", 0.1667, 0.1667, 0.4736], ["N", 0.3333, 0.5, 0.4736], ["N", 0.5, 0.8333, 0.4736], ["N", 0.5, 0.3333, 0.4736], ["N", 0.6667, 0.6667, 0.4736], ["N", 0.8333, 1.0, 0.4736], ["N", 0.6667, 0.1667, 0.4736], ["N", 0.8333, 0.5, 0.4736], ["N", 0.0, 0.8333, 0.4736], ["N", 1.0, 0.3333, 0.4736], ["Ga", 0.1667, 0.6667, 0.4319], ["Ga", 0.3333, 1.0, 0.4319], ["Ga", 0.1667, 0.1667, 0.4319], ["Ga", 0.3333, 0.5, 0.4319], ["Ga", 0.5, 0.8333, 0.4319], ["Ga", 0.5, 0.3333, 0.4319], ["Ga", 0.6667, 0.6667, 0.4319], ["Ga", 0.8333, 1.0, 0.4319], ["Ga", 0.6667, 0.1667, 0.4319], ["Ga", 0.8333, 0.5, 0.4319], ["Ga", 0.0, 0.8333, 0.4319], ["Ga", 1.0, 0.3333, 0.4319], ["N", 0.0, 0.5, 0.4183], ["N", 0.1667, 0.8333, 0.4183], ["N", 0.0, 0.0, 0.4183], ["N", 0.1667, 0.3333, 0.4183], ["N", 0.3333, 0.6667, 0.4183], ["N", 0.3333, 0.1667, 0.4183], ["N", 0.5, 0.5, 0.4183], ["N", 0.6667, 0.8333, 0.4183], ["N", 0.5, 0.0, 0.4183], ["N", 0.6667, 0.3333, 0.4183], ["N", 0.8333, 0.6667, 0.4183], ["N", 0.8333, 0.1667, 0.4183], ["Ga", 0.0, 0.5, 0.3766], ["Ga", 0.1667, 0.8333, 0.3766], ["Ga", 0.0, 0.0, 0.3766], ["Ga", 0.1667, 0.3333, 0.3766], ["Ga", 0.3333, 0.6667, 0.3766], ["Ga", 0.3333, 0.1667, 0.3766], ["Ga", 0.5, 0.5, 0.3766], ["Ga", 0.6667, 0.8333, 0.3766], ["Ga", 0.5, 0.0, 0.3766], ["Ga", 0.6667, 0.3333, 0.3766], ["Ga", 0.8333, 0.6667, 0.3766], ["Ga", 0.8333, 0.1667, 0.3766], ["N", 0.1667, 0.6667, 0.3629], ["N", 0.3333, 1.0, 0.3629], ["N", 0.1667, 0.1667, 0.3629], ["N", 0.3333, 0.5, 0.3629], ["N", 0.5, 0.8333, 0.3629], ["N", 0.5, 0.3333, 0.3629], ["N", 0.6667, 0.6667, 0.3629], ["N", 0.8333, 1.0, 0.3629], ["N", 0.6667, 0.1667, 0.3629], ["N", 0.8333, 0.5, 0.3629], ["N", 0.0, 0.8333, 0.3629], ["N", 1.0, 0.3333, 0.3629], ["H", 0.3333, 1.0, 0.3412], ["H", 0.1667, 0.1667, 0.3412], ["H", 0.3333, 0.5, 0.3412], ["H", 0.5, 0.8333, 0.3412], ["H", 0.6667, 0.6667, 0.3412], ["H", 0.6667, 0.1667, 0.3412], ["H", 0.8333, 0.5, 0.3412], ["H", 0.0, 0.8333, 0.3412], ["H", 1.0, 0.3333, 0.3412], ["Ga", 0.9974, 0.4967, 0.9951], ["Ga", 0.1658, 0.84, 0.9996], ["Ga", 0.9967, 0.9972, 0.0018], ["Ga", 0.1616, 0.3297, 0.9996], ["Ga", 0.3329, 0.6663, 0.0062], ["Ga", 0.3341, 0.164, 0.9994], ["Ga", 0.4961, 0.4983, 0.9978], ["Ga", 0.6621, 0.8292, 0.0007], ["Ga", 0.4988, 0.9995, 0.0026], ["Ga", 0.6722, 0.3286, 0.999], ["Ga", 0.8398, 0.6691, 0.9992], ["Ga", 0.8301, 0.1611, 0.0015], ["N", 0.1637, 0.6669, 0.0115], ["N", 0.3333, 0.0003, 0.0146], ["N", 0.1663, 0.1655, 0.0132], ["N", 0.3309, 0.4972, 0.014], ["N", 0.4977, 0.8319, 0.0156], ["N", 0.5046, 0.3357, 0.0118], ["N", 0.6663, 0.6617, 0.0123], ["N", 0.8291, 0.9948, 0.0146], ["N", 0.6676, 0.1642, 0.016], ["N", 0.836, 0.4997, 0.0121], ["N", 0.9998, 0.8348, 0.0157], ["N", 0.9962, 0.3316, 0.0129], ["Ga", 0.1638, 0.6666, 0.0548], ["Ga", 0.333, 0.0003, 0.0555], ["Ga", 0.1669, 0.1663, 0.0549], ["Ga", 0.3334, 0.4981, 0.0558], ["Ga", 0.5009, 0.8346, 0.0566], ["Ga", 0.5015, 0.334, 0.0541], ["Ga", 0.6671, 0.6653, 0.0544], ["Ga", 0.8329, 0.9995, 0.0557], ["Ga", 0.6672, 0.1671, 0.0562], ["Ga", 0.8339, 0.4999, 0.054], ["Ga", 0.9996, 0.8334, 0.056], ["Ga", 0.9992, 0.3337, 0.0546], ["N", 0.0, 0.5, 0.069], ["N", 0.1667, 0.8333, 0.069], ["N", 0.0, 0.0, 0.069], ["N", 0.1667, 0.3333, 0.069], ["N", 0.3333, 0.6667, 0.069], ["N", 0.3333, 0.1667, 0.069], ["N", 0.5, 0.5, 0.069], ["N", 0.6667, 0.8333, 0.069], ["N", 0.5, 0.0, 0.069], ["N", 0.6667, 0.3333, 0.069], ["N", 0.8333, 0.6667, 0.069], ["N", 0.8333, 0.1667, 0.069], ["Ga", 0.0, 0.5, 0.1107], ["Ga", 0.1667, 0.8333, 0.1107], ["Ga", 0.0, 0.0, 0.1107], ["Ga", 0.1667, 0.3333, 0.1107], ["Ga", 0.3333, 0.6667, 0.1107], ["Ga", 0.3333, 0.1667, 0.1107], ["Ga", 0.5, 0.5, 0.1107], ["Ga", 0.6667, 0.8333, 0.1107], ["Ga", 0.5, 0.0, 0.1107], ["Ga", 0.6667, 0.3333, 0.1107], ["Ga", 0.8333, 0.6667, 0.1107], ["Ga", 0.8333, 0.1667, 0.1107], ["N", 0.1667, 0.6667, 0.1244], ["N", 0.3333, 1.0, 0.1244], ["N", 0.1667, 0.1667, 0.1244], ["N", 0.3333, 0.5, 0.1244], ["N", 0.5, 0.8333, 0.1244], ["N", 0.5, 0.3333, 0.1244], ["N", 0.6667, 0.6667, 0.1244], ["N", 0.8333, 1.0, 0.1244], ["N", 0.6667, 0.1667, 0.1244], ["N", 0.8333, 0.5, 0.1244], ["N", 0.0, 0.8333, 0.1244], ["N", 1.0, 0.3333, 0.1244], ["Ga", 0.1667, 0.6667, 0.1661], ["Ga", 0.3333, 1.0, 0.1661], ["Ga", 0.1667, 0.1667, 0.1661], ["Ga", 0.3333, 0.5, 0.1661], ["Ga", 0.5, 0.8333, 0.1661], ["Ga", 0.5, 0.3333, 0.1661], ["Ga", 0.6667, 0.6667, 0.1661], ["Ga", 0.8333, 1.0, 0.1661], ["Ga", 0.6667, 0.1667, 0.1661], ["Ga", 0.8333, 0.5, 0.1661], ["Ga", 0.0, 0.8333, 0.1661], ["Ga", 1.0, 0.3333, 0.1661], ["N", 0.0, 0.5, 0.1797], ["N", 0.1667, 0.8333, 0.1797], ["N", 0.0, 0.0, 0.1797], ["N", 0.1667, 0.3333, 0.1797], ["N", 0.3333, 0.6667, 0.1797], ["N", 0.3333, 0.1667, 0.1797], ["N", 0.5, 0.5, 0.1797], ["N", 0.6667, 0.8333, 0.1797], ["N", 0.5, 0.0, 0.1797], ["N", 0.6667, 0.3333, 0.1797], ["N", 0.8333, 0.6667, 0.1797], ["N", 0.8333, 0.1667, 0.1797], ["Ga", 0.0, 0.5, 0.2214], ["Ga", 0.1667, 0.8333, 0.2214], ["Ga", 0.0, 0.0, 0.2214], ["Ga", 0.1667, 0.3333, 0.2214], ["Ga", 0.3333, 0.6667, 0.2214], ["Ga", 0.3333, 0.1667, 0.2214], ["Ga", 0.5, 0.5, 0.2214], ["Ga", 0.6667, 0.8333, 0.2214], ["Ga", 0.5, 0.0, 0.2214], ["Ga", 0.6667, 0.3333, 0.2214], ["Ga", 0.8333, 0.6667, 0.2214], ["Ga", 0.8333, 0.1667, 0.2214], ["N", 0.1667, 0.6667, 0.2351], ["N", 0.3333, 1.0, 0.2351], ["N", 0.1667, 0.1667, 0.2351], ["N", 0.3333, 0.5, 0.2351], ["N", 0.5, 0.8333, 0.2351], ["N", 0.5, 0.3333, 0.2351], ["N", 0.6667, 0.6667, 0.2351], ["N", 0.8333, 1.0, 0.2351], ["N", 0.6667, 0.1667, 0.2351], ["N", 0.8333, 0.5, 0.2351], ["N", 0.0, 0.8333, 0.2351], ["N", 1.0, 0.3333, 0.2351], ["H", 0.3333, 1.0, 0.2568], ["H", 0.1667, 0.1667, 0.2568], ["H", 0.3333, 0.5, 0.2568], ["H", 0.5, 0.8333, 0.2568], ["H", 0.6667, 0.6667, 0.2568], ["H", 0.6667, 0.1667, 0.2568], ["H", 0.8333, 0.5, 0.2568], ["H", 0.0, 0.8333, 0.2568], ["H", 1.0, 0.3333, 0.2568], ["Be", 0.2926, 0.4024, 0.942], ["O", 0.4834, 0.398, 0.725], ["O", 0.2022, 0.8429, 0.8789], ["O", 0.0175, 0.4895, 0.9566], ["O", 0.7425, 0.7218, 0.6724], ["Si", 0.0115, 0.8562, 0.9499], ["O", 0.4315, 0.973, 0.7218], ["O", 0.7816, 0.8451, 0.7231], ["O", 0.13, 0.8396, 0.7913], ["O", 0.0923, 0.4436, 0.6774], ["Si", 0.8973, 0.8229, 0.8539], ["Be", 0.3449, 0.2995, 0.7085], ["Be", 0.8024, 0.0029, 0.7224], ["O", 0.3183, 0.6874, 0.878], ["O", 0.8877, 0.7626, 0.7638], ["O", 0.009, 0.9442, 0.6959], ["O", 0.0779, 0.6697, 0.6798], ["O", 0.3532, 0.1861, 0.9619], ["Be", 0.9006, 0.4243, 0.9313], ["O", 0.4632, 0.7932, 0.7518], ["Si", 0.6918, 0.0824, 0.8508], ["O", 0.3694, 0.4743, 0.8791], ["O", 0.0973, 0.2651, 0.8807], ["O", 0.6005, 0.2776, 0.8804], ["O", 0.632, 0.8291, 0.6343], ["O", 0.6579, 0.2926, 0.6338], ["O", 0.0769, 0.0302, 0.7709], ["Be", 0.522, 0.5352, 0.8666], ["O", 0.13, 0.7896, 0.6359], ["O", 0.3346, 0.3611, 0.6808], ["Be", 0.3929, 0.7336, 0.662], ["Si", 0.9995, 0.1239, 0.7674], ["O", 0.8092, 0.3146, 0.6788], ["O", 0.1615, 0.8979, 0.9635], ["Si", 0.538, 0.9737, 0.7464], ["O", 0.8175, 0.9955, 0.6821], ["Si", 0.0534, 0.8772, 0.7669], ["O", 0.7882, 0.4309, 0.8436], ["O", 0.556, 0.3564, 0.9284], ["O", 0.8024, 0.1062, 0.9613], ["O", 0.7173, 0.9684, 0.837], ["Be", 0.2007, 0.8139, 0.6655], ["O", 0.0251, 0.8877, 0.9158], ["O", 0.6599, 0.5584, 0.8], ["O", 0.4525, 0.5189, 0.9587], ["Si", 0.229, 0.275, 0.6565], ["Be", 0.6787, 0.3151, 0.827], ["Si", 0.9472, 0.2128, 0.8943], ["Be", 0.573, 0.1513, 0.798], ["O", 0.3756, 0.8625, 0.6671], ["O", 0.8568, 0.0488, 0.7846], ["O", 0.851, 0.6145, 0.6377], ["Be", 0.9373, 0.9455, 0.8968], ["O", 0.9098, 0.0618, 0.912], ["Be", 0.2438, 0.3283, 0.8909], ["O", 0.9035, 0.7043, 0.9627], ["O", 0.96, 0.9719, 0.9618], ["Be", 0.0915, 0.4119, 0.941], ["O", 0.3933, 0.1003, 0.9099], ["O", 0.2396, 0.4937, 0.9223], ["Si", 0.9366, 0.5613, 0.8419], ["O", 0.4921, 0.6907, 0.9145], ["Be", 0.7224, 0.5804, 0.6573], ["O", 0.9991, 0.5833, 0.8095], ["Si", 0.6387, 0.4338, 0.715], ["Si", 0.0895, 0.5551, 0.7009], ["O", 0.8255, 0.8182, 0.8236], ["Si", 0.3491, 0.5908, 0.8977], ["Si", 0.1511, 0.7106, 0.801], ["O", 0.7267, 0.2929, 0.9639], ["O", 0.1345, 0.8807, 0.7369], ["O", 0.1568, 0.3372, 0.9612], ["O", 0.5239, 0.1428, 0.6769], ["Be", 0.9402, 0.3557, 0.6585], ["O", 0.2191, 0.1468, 0.7154], ["Si", 0.1536, 0.9775, 0.7102], ["Be", 0.0036, 0.6389, 0.6476], ["O", 0.8879, 0.1953, 0.6394], ["O", 0.7572, 0.5906, 0.7224], ["O", 0.5971, 0.6451, 0.7517], ["Si", 0.6655, 0.4135, 0.9016], ["Si", 0.7599, 0.7131, 0.7418], ["O", 0.5624, 0.6342, 0.8427], ["Be", 0.1133, 0.9006, 0.8873], ["O", 0.6494, 0.13, 0.918], ["O", 0.2376, 0.6466, 0.7176], ["Si", 0.3013, 0.6505, 0.749], ["O", 0.0734, 0.1809, 0.6733], ["Be", 0.7609, 0.9479, 0.8076], ["O", 0.0084, 0.4895, 0.6352], ["Be", 0.5413, 0.4062, 0.7949], ["Si", 0.6583, 0.2898, 0.6673], ["Si", 0.6625, 0.6865, 0.8158], ["O", 0.5451, 0.024, 0.87], ["O", 0.5253, 0.0188, 0.9648], ["O", 0.188, 0.3676, 0.6347], ["O", 0.1153, 0.2804, 0.7748], ["Si", 0.9201, 0.0815, 0.6565], ["O", 0.9569, 0.3211, 0.9195], ["Si", 0.5675, 0.6719, 0.9425], ["Be", 0.8889, 0.0469, 0.9448], ["O", 0.2965, 0.6394, 0.6374], ["Be", 0.4636, 0.4913, 0.7523], ["O", 0.0604, 0.5714, 0.8625], ["O", 0.2957, 0.2869, 0.9187], ["O", 0.5269, 0.0421, 0.7749], ["O", 0.4851, 0.6937, 0.6779], ["Be", 0.564, 0.7485, 0.767], ["O", 0.3273, 0.5201, 0.753], ["O", 0.2812, 0.1886, 0.6372], ["O", 0.7053, 0.6785, 0.9313], ["O", 0.963, 0.1155, 0.7316], ["O", 0.5729, 0.5617, 0.6383], ["O", 0.6315, 0.7921, 0.7954], ["O", 0.0353, 0.9603, 0.8671], ["Be", 0.0571, 0.1161, 0.7066], ["O", 0.9295, 0.6981, 0.8526], ["O", 0.964, 0.4684, 0.722], ["O", 0.82, 0.4716, 0.9127], ["Si", 0.2083, 0.7207, 0.8625], ["O", 0.6037, 0.7971, 0.9643], ["O", 0.8022, 0.8097, 0.8821], ["O", 0.2523, 0.7578, 0.8286], ["O", 0.6409, 0.5312, 0.8847], ["Be", 0.165, 0.4972, 0.647], ["Be", 0.722, 0.6774, 0.8998], ["O", 0.6798, 0.3204, 0.7237], ["O", 0.2126, 0.6642, 0.7743], ["O", 0.6692, 0.1691, 0.8251], ["Be", 0.2673, 0.3796, 0.7745], ["Si", 0.6704, 0.135, 0.9516], ["O", 0.6835, 0.0232, 0.7318], ["Si", 0.6026, 0.7062, 0.6569], ["O", 0.2504, 0.961, 0.6856], ["O", 0.5697, 0.2888, 0.8031], ["Be", 0.8237, 0.3537, 0.7132], ["Si", 0.4141, 0.9913, 0.689], ["O", 0.8249, 0.1824, 0.8717], ["O", 0.4107, 0.3916, 0.7789], ["Si", 0.3967, 0.2261, 0.9297], ["Be", 0.8394, 0.8619, 0.6914], ["O", 0.6501, 0.4308, 0.6784], ["Si", 0.5376, 0.1227, 0.8943], ["O", 0.9505, 0.9897, 0.6345]]}, "definitions": "The barrier for holes is the channel's valence edge less the insulator's, and that for electrons is the insulator's conduction edge less the channel's. By our own rule, the glass's valence edge passes over one filled level for every 20 anions, which in oxides usually puts it 0.2 to 0.7 eV under the highest, and with nitrogen can put it further. Its conduction edge passes over up to as many empty levels that are spread over fewer than ten atoms.", "run_times": ["r²SCAN and HSE06 on the channel's crystal (4 atoms): 11 s on 16 vCPUs (Intel Xeon).", "melt, quench and vibrations of the glass with PET-MAD, 6 runs (130 atoms): 3,384 to 3,526 s each on 4 vCPUs (AMD EPYC).", "r²SCAN relaxation of the glass in the DFT code, 6 runs (130 atoms): 120 to 765 s each on 16 vCPUs (AMD EPYC, Intel Xeon).", "levels of the glass in the DFT code, once with HSE06 and twice with dielectric-dependent PBE0, 6 runs (130 atoms): 273 to 659 s each on 16 vCPUs (AMD EPYC, Intel Xeon).", "melt and quench of the insulator on the channel with PET-MAD, 10 runs (312 atoms): 750 to 2,808 s each on 16 vCPUs (AMD EPYC, Intel Xeon).", "r²SCAN relaxation of the stack in the DFT code, 10 runs (402 atoms): 304 to 641 s each on 16 vCPUs (AMD EPYC, Intel Xeon)."]}